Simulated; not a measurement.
{"formula": "CaAlTaO5", "space_group": "C2/c", "property": "point defect", "of": {"defect": "Li on Ca's site"}, "method": {"name": "r²SCAN supercell at one k-point, searched from several starting structures in PBEsol, corrected for its size, and set against HSE06's band edges", "program": "VASP 6.6.1, with our DFT code for the band edges and the permittivity, and pydefect 0.10.1 for the correction", "known_error": "Twenty-four acceptors' levels were 0.26 eV from measured ones on average, and mostly too deep, and localised holes were up to 0.8 eV too deep; formation energies were 0.5 eV off for Schottky and Frenkel pairs, nearly all in halides, and a like calculation of neutral oxygen vacancies was 0.8 eV off."}, "notes": ["Charges from +3 to −1 were calculated, in a supercell of 80 atoms whose images lie 10.3 Å apart. There, at one mean-value k-point, away from Γ, VASP relaxed 17 defect structures with PBEsol, and then, with r²SCAN, the best at each charge that the defect held. A relaxation stops, often at its first step in the second functional, once it is predicted to gain under 4 meV more in the first or 8 meV in the second, and that gain is counted. One that runs out of steps may have up to 50 meV left. The size correction (after Kumagai and Oba) uses a static permittivity of 12 to 55 by axis.", "Its structure at a charge of +1 isn't described here, and may differ by bonds that are broken or made. Only the nearest neighbours are listed, so longer bonds may be left out. In such a compound of Ta, HSE06's gap may be too wide as well as too narrow, and the levels' depths err with it. The edges' error also passes into the formation energies of charged states, and of those with a shallow or localised carrier.", "The remaining notes are on the crystal's structure and ground state.", "In a wide-gap oxide of Ti, V, Nb, Ta, Mo or W, the gap in r²SCAN is typically 0 to 15% below the measured edge of absorption, by our tests."], "caution": "Some of these results are doubtful; see the notes after them.", "structure": {"cell": {"a": 6.719, "b": 8.939, "c": 7.368, "beta": 114.4}, "sites": [["Ca", "4e", 0, 0.3325, 0.25], ["Al", "4e", 0, 0.6835, 0.25], ["Ta", "4a", 0, 0, 0], ["O", "4e", 0, 0.0744, 0.25], ["O", "8f", 0.1037, 0.2038, 0.6128], ["O", "8f", 0.1913, 0.4419, 0.9127]], "relaxed_in": "r²SCAN", "starting_structure": "a calculated one from the Materials Project"}, "values": {"host_band_gap_eV": 5.54, "stable_charges": null, "transition_levels": [{"charges": "+2/+1", "above_valence_band_eV": null, "below_conduction_band_eV": null}, {"charges": "+1/0", "above_valence_band_eV": null, "below_conduction_band_eV": null}, {"charges": "0/-1", "above_valence_band_eV": 1.26, "below_conduction_band_eV": 4.28, "kind": "hole localised at the defect"}], "formation_energy_with_fermi_level_at_valence_band_top_eV": {"+2": 1.37, "+1": null, "0": 2.46, "-1": 3.73}, "formation_energy_with_fermi_level_in_mid_gap_eV": 0.95, "growth_for_these_energies": {"favours_the_defect": "most", "chemical_potentials_from_elements_at_0_K_eV": {"Li": -3.38, "Ca": -5.95}, "in_equilibrium_with": ["the phases into which the crystal would decompose, in its place", "O₂ gas at 1000 K and 1 bar", "solid Al₂O₃ from the Materials Project", "solid CaTa₂O₆ from the Materials Project", "solid Ca₂AlTaO₆ from OQMD", "solid LiAl₅O₈ from the Materials Project"]}, "unpaired_electrons": {"+2": 1, "+1": 0, "0": 1, "-1": 0}, "capture_of_a_carrier": {"charge_before": 0, "captures": "electron", "zero_phonon_line_eV": 4.28, "relaxation_energy_eV": 1.56, "mean_phonon_energy_meV": 57, "huang_rhys_factor": 27.4, "classical_barrier_to_nonradiative_capture_eV": 1.18, "emission_peak_if_radiative_eV": 2.72, "emission_width_at_300_K_eV": 0.79}}, "ground_state": {"method": "r²SCAN", "program": "our DFT code", "energy_above_hull_meV_per_atom": 7, "magnetic_order": "none"}, "notes_on_the_results": {"notes": ["Aligned by the mean electrostatic potential, HSE06's valence-band top lies 0.76 eV below r²SCAN's, and its conduction-band bottom 0.31 eV above r²SCAN's, whose gap is 4.47 eV with the supercell's settings. These values leave out spin–orbit coupling, which narrows the ground state's gap by 0.05 eV. Unless it is said below, a deep level stays put while those edges move, so its depth changes by that edge's shift.", "The charges' crossing (+2/−1) lies 0.79 eV above the valence-band top. At the level (0/−1) the hole is localised on a single O (one with 1 Al and 1 Ta neighbours). Its energy is taken from the orbital that it empties, in the distorted cell with that orbital filled, since r²SCAN would spread it out, and moves with the valence-band top from r²SCAN to HSE06.", "At a charge of −1, it has 4 O at 1.97 to 2.24 Å, where Ca had 7 O at 2.31 to 2.72 Å (of which 3 O are now 3.24 to 3.50 Å away), and lies 0.9 Å off the site. At a charge of +2, with one unpaired electron and 63% of the atoms' spin on two O, it has 5 O at 2.02 to 2.48 Å, where Ca had 7 O at 2.31 to 2.72 Å (of which 3 O are now 2.94 to 3.46 Å away), and lies 1.0 Å off the site, and one O atom has moved 1.7 Å off its site, and two O have formed a bond of 1.42 Å. At a charge of 0 the defect has the localised hole. 77% of its orbital is on one O, with 13% on another O nearby. The first O's bond to Al, of 1.74 Å, lengthens by 0.06 Å, and its bond to Ta, of 1.92 Å, lengthens by 0.23 Å.", "These energies put the crystal 7 meV per atom above its competing phases of other formulas, which is within the functional's error, so it is taken as level with them, which narrows the chemical potentials' range or fixes them.", "At a charge of 0 the defect can capture an electron from the conduction-band bottom, which frees 4.28 eV. The atoms then move, by 4.3 amu^½ Å in mass-weighted distance, and give 1.56 eV to phonons, so the emission peaks at 2.72 eV. Of that relaxation, 0.42 eV is the correction for the cell's size, mostly for the ions' polarisation beyond it. The motion and its forces are only those within the cell. By the forces that set off that motion, the phonons' mean energy is 57 meV, and so the Huang–Rhys factor is 27. That makes the band 0.70 eV wide at half its height in the cold, and 0.79 eV at 300 K. The two states' parabolas cross 1.2 eV up, which is the classical barrier to capture without light. Any error in HSE06's gap passes into these energies. Stiff modes rule the phonons' mean energy, so the Huang–Rhys factor is a lower bound. The electron is taken from its band's edge, though by this method it first traps itself in this crystal, by 0.36 eV, which would lower the zero-phonon line by as much. In our tests in GaN, this method's emission peaks were 0.15 to 0.9 eV too low.", "The closed shell at a charge of +1 came out unstable beside a stable open one, from whose structure it wasn't started. So a lower form or spin of it may have been missed, and its energy and levels aren't settled. By this method a hole also traps itself in the perfect crystal, by 1.01 eV, so no more than the rest of its depth binds it to the defect.", "These numbers aren't settled, and are only for information. The charges that came out stable are +2, 0 and −1. With the Fermi level at the valence-band top, the formation energy came out at 2.17 eV at a charge of +1. Counted from the valence-band top, the runs put the level (+2/0) at 0.55 eV.", "O₂ is taken as no richer than at 1000 K and 1 bar, and all else is at 0 K. With the Fermi level less than 1.82 eV below the conduction-band bottom its energy is below zero, so it would form until it had pushed the Fermi level back."]}, "run_times": {"this_property": ["Our DFT code, r²SCAN single point (16 atoms, 48 k-points): 11 s on 4 vCPUs (Intel Xeon Platinum 8488C).", "Our DFT code, HSE06 single point with band energies (16 atoms, 30 k-points, bands at 2 k-points): 37 s on 16 vCPUs (AMD EPYC).", "Our DFT code, r²SCAN single point with band energies (16 atoms, 96 k-points, bands at 4 k-points): 16 s on 4 vCPUs (AMD EPYC).", "Our DFT code, r²SCAN DFPT Γ-point phonons, permittivity and Born charges with their ground state (16 atoms, 48 k-points, further k-points of its own for the field's response): 32 s on 16 vCPUs (AMD EPYC).", "pydefect, finite-size charge corrections, 34 runs: 2 to 4 s each on 4 vCPUs (AMD EPYC), summing to 1.7 min.", "Its runs, timed or not, include those on the perfect crystal, and any on an element, but not those behind its hull of competing phases."]}}